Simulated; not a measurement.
{"formula": "Ti4C3O", "space_group": "Cmmm", "property": "surface energy and work function", "of": {"face": "(1 1 0)", "termination": "half a plane of CO, with 2 Ti at 1.28 Å beneath it as cut"}, "method": {"name": "r²SCAN on a slab", "program": "dft", "known_error": "In our r²SCAN tests, work functions were 0.2 eV too low on average and up to 0.7 (37 faces of 16 crystals), and five elements' mean surface energies within 21% of measurement; compounds' are untested."}, "notes": ["The surface stress is rough: in our test on one face of a metal, it went from 0.8 to 1.9 N/m with the mesh and the thickness.", "The cut leaves half of one plane on each side, and a face that ends in a whole plane can have very different values.", "The slab is bare and stoichiometric. A learned potential (PET-OMat) chose its cut and starting positions, from which r²SCAN relaxed it. A reconstruction may have been missed, and no other thickness was tried."], "structure": {"cell": {"a": 6.119, "b": 8.616, "c": 3.04}, "sites": [["Ti", "4g", 0.2623, 0, 0], ["Ti", "4j", 0, 0.2527, 0.5], ["C", "2c", 0.5, 0, 0.5], ["C", "4e", 0.25, 0.25, 0], ["O", "2d", 0, 0, 0.5]], "relaxed_in": "r²SCAN", "starting_structure": "a calculated one from the Alexandria database", "slab": {"atoms": 48, "thickness_A": 15.0, "surface_cell": {"a": 5.28, "b": 6.08, "gamma": 90.0}}}, "values": {"surface_energy_J_per_m2": 2.9, "work_function_eV": 5.11, "tensile_surface_stress_averaged_over_directions_N_per_m": -1.4, "outer_atoms_move_out_from_slab_middle_A": {"C": -0.21, "O": -0.26}}, "ground_state": {"method": "r²SCAN", "program": "dft", "energy_above_hull_meV_per_atom": 6, "magnetic_order": "none"}, "notes_on_the_results": {"notes": ["The cut breaks 18.7 Ti–C (2.16 Å) and 18.7 Ti–O (2.18 to 2.21 Å) bonds per nm², for the two new faces together."]}, "run_times": {"this_property": ["The learned potential PET-OMat, first guess at the structure, which DFT may not use (8 atoms): 9 s on 4 vCPUs (Intel Xeon).", "The learned potential PET-OMat, screening and relaxations of candidate slabs, 3 runs (at most 112 atoms): from 30 s (1 face) to 2.1 min (13 faces) on 16 vCPUs, summing to 3.3 min.", "r²SCAN relaxation in a fixed cell, 3 runs (cell with vacuum, 5 steps): from 17 s (24 atoms, 72 k-points) to 38 s (48 atoms, 42 k-points) on 16 vCPUs (AMD EPYC), summing to 75 s.", "r²SCAN single point, 6 runs: from 10 s (8 atoms, 2,511 k-points) to 66 s (48 atoms, 99 k-points, cell with vacuum) on 16 vCPUs, summing to 3.5 min.", "Together these used 2.2 vCPU-hours.", "These runs were for 3 cuts of its faces together."]}}